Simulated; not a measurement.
{"reaction": "Ni(dmamp)2 + NH3 → Ni(NH2)(dmamp) + Hdmamp", "what": "Exchange of dmamp in bis(1-dimethylamino-2-methyl-2-propoxo)nickel with NH3, in the gas", "ligands": {"dmamp": "1-dimethylamino-2-methyl-2-propoxo", "NH2": "amido"}, "about": "Each species is calculated as one uncharged molecule in vacuum, in its lowest form found, whatever its form in a real solid, liquid or vapour. Molecules are chosen to fill series, and some have never been made.", "series": ["Exchange of dmamp in M(dmamp)2 with NH3, in the gas", "Exchange of X in NiX2 with NH3, in the gas", "Exchange of dmamp in Ni(dmamp)2 with a co-reactant, in the gas"], "method": {"program": "The DFT code, in Gaussian basis sets, with all electrons and scalar relativity (X2C).", "structures": "Shapes, conformers and spins were searched with the learned potential OrbMol-v2. The lowest few of each spin were then relaxed in PBE0-D3(BJ), which also gave the harmonic vibrations. That used x2c-TZVPPall on C and H, and the energies' basis on other atoms.", "energies": "Single points on those structures, each with a search for lower electronic states, in x2c-TZVPPall (quadruple zeta from K on) with added diffuse functions, and with no counterpoise correction. Open shells are unrestricted, and so is a singlet where that lowers it. Each species has the spin that is lowest in ωB97M-V, which is the main method. ωB97M(2) is a double hybrid. Its second-order term can fail badly for a partly filled d shell, above all in the first row.", "thermal_terms": "An ideal gas at 1 bar, of rigid rotors with PBE0-D3(BJ)'s unscaled harmonic vibrations. The entropy of modes under about 100 cm⁻¹ is damped by Grimme's formula. Only one conformer counts, so entropies and free energies of floppy molecules are rough. All the methods share these terms, and the spin–orbit shift.", "charges_and_bond_orders": "Intrinsic charges and spin populations come from the DFT code's own form of intrinsic atomic orbitals, and bond orders are Wiberg–Mayer indices in similar orbitals.", "spin_orbit_coupling": "Only degenerate radicals' first-order lowering is counted, from their PBE0 orbitals, or for a free atom from the DFT code's built-in PBE atom."}, "check_against_measurements": "This reaction counts as unchecked, as the check had too few cases like it. On 30 measured exchange enthalpies (nearly all the mean, per ligand, of replacing all of a centre's halides, methyls or hydrides with HF or water), ωB97M-V is off by a mean of 5 kJ/mol (11%), and passes the marks that were set beforehand.", "check_of_the_search": "Of 139 random reactions that were searched again, with 2.5 times the effort and other random starts, 0 of 263 species and 2 of 32 saddles came out over 4 kJ/mol lower. The largest fall in a barrier was 41 kJ/mol (13%). The reaction enthalpies moved by a mean of 0.1 kJ/mol (0.04%). That leaves out 1 whose repeat hadn't ended.", "doubts": ["Some of these results are doubtful; see the notes after them."], "products_less_reactants": {"enthalpy_at_298_K_kJ_per_mol": {"ωB97M-V": 118.5, "PBE0-D3(BJ)": 100.4, "r²SCAN-D4": 120.6, "ωB97M(2)": 170.1}, "agreement": "The 4 values agree on its sign. They span 70 kJ/mol, or 59% of ωB97M-V's.", "its_parts_kJ_per_mol": {"ωB97M-V electronic energy": 122.2, "spin–orbit shift": 0.0, "PBE0-D3(BJ) zero-point energy": -3.5, "heating to 298 K": -0.1}, "PBE0-D3(BJ)_entropy_at_298_K_J_per_mol_K": 98, "ωB97M-V_Gibbs_energy_at_1_bar_kJ_per_mol": {"298 K": 89, "500 K": 69, "700 K": 49}, "D3(BJ)_dispersion's_part_of_PBE0's_value_kJ_per_mol": 20.4}, "barrier": {"path": "One step, in the reactant's spin, in which one molecule of the co-reactant binds to the centre, and passes a hydrogen to the leaving ligand's donor atom. No other mechanism was searched, and one may be faster. No saddle in the product's spin was searched, nor the crossing to it, so the real rate may be higher or lower by powers of ten. Any complex of the two reactants isn't calculated here. Where a Lewis acid meets a base such as NH3 or H2O, the barrier from their complex can be higher by 100 kJ/mol or more.", "search": "It's the lowest found in 24 tries with the learned potential OrbMol-v2, refined in PBE0-D3(BJ). It was followed downhill to both sides in PBE0-D3(BJ) too.", "check_against_measurements": "This kind of step is unchecked, as the check had no such case. A check on 9 measured activation energies (of β-hydride elimination from alkyls of B, Al and Ga, and of the decay of SiH4, Si2H6 and GeH4) missed its marks, as only 5 gave a saddle in PBE0. With ωB97M-V added for such saddles, 9 of the same cases give one, and ωB97M-V is off by a mean of 10 kJ/mol (6.3%), and most on Si2H6, whose saddle lies under its products. Its changes between like molecules are 83% off, and too few are clear for a verdict.", "notes": ["The saddle is a singlet, and leads to products of that spin or to their complex. Reaching the triplet product needs a change of spin, and a saddle in that spin may lie lower.", "In enthalpy the saddle lies below the separate products, so parting those takes more than this barrier."], "from_the_separate_reactants_to_the_saddle_without_tunnelling": {"enthalpy_at_298_K_kJ_per_mol": {"ωB97M-V": 78.2, "PBE0-D3(BJ)": 61.2, "r²SCAN-D4": 78.6, "ωB97M(2)": 120.0}, "agreement": "The 4 values agree on its sign. They span 59 kJ/mol, or 75% of ωB97M-V's.", "its_parts_kJ_per_mol": {"ωB97M-V electronic energy": 85.9, "spin–orbit shift": 0.0, "PBE0-D3(BJ) zero-point energy": -3.7, "heating to 298 K": -3.9}, "PBE0-D3(BJ)_entropy_at_298_K_J_per_mol_K": -146, "ωB97M-V_Gibbs_energy_at_1_bar_kJ_per_mol": {"298 K": 122, "500 K": 152, "700 K": 182}, "D3(BJ)_dispersion's_part_of_PBE0's_value_kJ_per_mol": -16.1}, "saddle_in_PBE0-D3(BJ)": {"imaginary_wavenumber_cm⁻¹": 957, "breaking": [{"bond": "N–H", "length_Å": 1.242, "order": 0.5}, {"bond": "Ni–O", "length_Å": 2.409, "order": 0.11}], "forming": [{"bond": "O–H", "length_Å": 1.247, "order": 0.38}, {"bond": "Ni–N", "length_Å": 2.016, "order": 0.35}], "moving_hydrogen's_intrinsic_charge_e": 0.31, "centre's_intrinsic_charge_e": 1.11, "atoms_Å": "Ni 0.000 0.000 0.000; O 1.771 0.392 -0.394; C 2.069 0.908 -1.647; C 2.634 2.321 -1.491; C 3.133 0.049 -2.337; C 0.772 1.016 -2.484; N -0.252 0.055 -2.046; C 0.037 -1.312 -2.492; C -1.558 0.445 -2.561; H 1.927 2.940 -0.936; H 3.569 2.281 -0.929; H 2.833 2.794 -2.458; H 4.020 0.016 -1.703; H 2.798 -0.976 -2.490; H 3.419 0.464 -3.307; H 0.342 2.007 -2.327; H 0.961 0.903 -3.561; H 0.096 -1.352 -3.588; H 0.979 -1.644 -2.067; H -0.747 -1.973 -2.126; H -2.312 -0.256 -2.202; H -1.806 1.450 -2.221; H -1.565 0.436 -3.658; O -1.397 -1.946 0.255; C -1.011 -2.583 1.425; C -0.011 -3.684 1.073; C -2.221 -3.232 2.104; C -0.461 -1.556 2.447; N 0.534 -0.592 1.941; C 0.556 0.598 2.793; C 1.885 -1.164 1.959; H -0.536 -4.471 0.529; H 0.456 -4.127 1.957; H 0.766 -3.302 0.411; H -1.951 -3.751 3.028; H -2.666 -3.954 1.419; H -2.976 -2.477 2.336; H -1.317 -0.970 2.791; H -0.052 -2.069 3.328; H 1.290 1.300 2.397; H 0.827 0.339 3.825; H -0.421 1.079 2.797; H 2.157 -1.439 2.987; H 1.930 -2.048 1.334; H 2.581 -0.433 1.560; N -1.902 0.409 0.527; H -1.914 -0.832 0.468; H -2.105 0.791 1.440; H -2.503 0.881 -0.132"}}, "rates": {"method": "Transition-state theory for this one path, with no tunnelling or recrossing, for a free precursor molecule in 100 Pa of the co-reactant. It's capped where the step or its reverse would outrun the collisions of hard spheres 5 Å across. Where the two bind by over about 90 kJ/mol, most of the precursor can be held as their complex, and reacts more slowly than this. No saddle in the product's spin was searched, nor the crossing to it, so the real rate may be higher or lower by powers of ten. It's the forward rate alone, in the high-pressure limit, so a small molecule at a reactor's pressure can be far slower, and a surface far faster. The rates aren't checked against measurements, and an error of 10 kJ/mol changes one 8-fold at 300 °C. The methods share their entropies, whose error can be tenfold too, and isn't in the spread.", "200 °C": {"log10_of_the_rate_per_s": {"ωB97M-V": -6.3, "PBE0-D3(BJ)": -4.4, "r²SCAN-D4": -6.4, "ωB97M(2)": -10.9}, "spread_across_methods_in_powers_of_ten": 6.5, "in_ωB97M-V": {"set_by": "the saddle", "ΔH_kJ_per_mol": 79, "log10_of_the_prefactor_of_exp(−ΔH/RT)_per_s": 2.4}}, "300 °C": {"log10_of_the_rate_per_s": {"ωB97M-V": -4.8, "PBE0-D3(BJ)": -3.2, "r²SCAN-D4": -4.8, "ωB97M(2)": -8.6}, "spread_across_methods_in_powers_of_ten": 5.4, "in_ωB97M-V": {"set_by": "the saddle", "ΔH_kJ_per_mol": 80, "log10_of_the_prefactor_of_exp(−ΔH/RT)_per_s": 2.5}}, "400 °C": {"log10_of_the_rate_per_s": {"ωB97M-V": -3.6, "PBE0-D3(BJ)": -2.3, "r²SCAN-D4": -3.7, "ωB97M(2)": -6.9}, "spread_across_methods_in_powers_of_ten": 4.6, "in_ωB97M-V": {"set_by": "the saddle", "ΔH_kJ_per_mol": 81, "log10_of_the_prefactor_of_exp(−ΔH/RT)_per_s": 2.6}}}, "species": [{"species": "Ni(dmamp)2", "name": "bis(1-dimethylamino-2-methyl-2-propoxo)nickel", "formula": "C12H28N2NiO2", "spin": "singlet", "spins_tried": ["singlet", "triplet"], "electronic_energies_of_other_low_spins_over_this_one_kJ_per_mol": {"triplet": {"ωB97M-V": 19.2, "PBE0-D3(BJ)": 8.6, "r²SCAN-D4": 24.3, "ωB97M(2)": 71.0}}, "starts_relaxed": {"by the learned potential": 66, "by DFT, until clearly higher": 4}, "in_PBE0-D3(BJ)": {"bonds_to_the_centre": [{"ligand": "dmamp", "count": 2, "binds": "by 2 of its 2 possible donor atoms", "distances_Å": {"Ni–O": 1.832, "Ni–N": 1.949}, "sum_of_those_bonds'_orders": 0.81, "ligand's_intrinsic_charge_e": -0.47}], "angles_degrees": {"N–Ni–N": [179], "N–Ni–O": [88, 92], "O–Ni–O": [178]}, "centre's_charge_e": {"intrinsic": 0.95, "Bader": 1.0}, "dipole_moment_D": 0.21, "highest_filled_level_eV": -5.3, "orbital_gap_eV": 5.03, "zero_point_energy_kJ_per_mol": 1057.6, "entropy_at_298_K_J_per_mol_K": 588, "strongest_harmonic_infrared_bands_[cm⁻¹,km/mol]": [[690, 108], [1238, 150], [3017, 191], [3032, 172], [3121, 184]], "atoms_Å": "Ni 0.000 0.000 0.000; O 1.296 1.284 -0.172; C 1.716 1.441 -1.487; C 2.318 2.831 -1.665; C 2.778 0.395 -1.840; C 0.465 1.338 -2.367; N -0.419 0.250 -1.887; C -0.217 -0.998 -2.632; C -1.831 0.629 -2.009; H 1.589 3.592 -1.383; H 3.186 2.934 -1.012; H 2.639 3.011 -2.695; H 3.672 0.585 -1.242; H 2.433 -0.609 -1.590; H 3.059 0.421 -2.896; H -0.087 2.271 -2.248; H 0.682 1.207 -3.434; H -0.519 -0.865 -3.678; H 0.829 -1.289 -2.605; H -0.817 -1.775 -2.165; H -2.440 -0.169 -1.588; H -2.010 1.544 -1.448; H -2.095 0.794 -3.061; O -1.333 -1.242 0.185; C -1.133 -2.077 1.278; C -0.186 -3.224 0.910; C -2.469 -2.667 1.718; C -0.592 -1.200 2.413; N 0.406 -0.236 1.892; C 0.282 1.062 2.565; C 1.783 -0.711 2.071; H -0.673 -3.858 0.166; H 0.077 -3.845 1.771; H 0.729 -2.842 0.456; H -2.364 -3.311 2.595; H -2.887 -3.260 0.904; H -3.172 -1.865 1.950; H -1.431 -0.616 2.793; H -0.169 -1.768 3.249; H 0.986 1.755 2.109; H 0.488 0.960 3.637; H -0.728 1.445 2.430; H 2.023 -0.777 3.139; H 1.904 -1.694 1.625; H 2.452 -0.009 1.578"}}, {"species": "NH3", "name": "ammonia", "formula": "H3N", "smiles": "N", "spin": "singlet"}, {"species": "Ni(NH2)(dmamp)", "name": "amido(1-dimethylamino-2-methyl-2-propoxo)nickel", "formula": "C6H16N2NiO", "spin": "triplet", "⟨S²⟩_in_ωB97M-V": 2.009, "spins_tried": ["singlet", "triplet"], "electronic_energies_of_other_low_spins_over_this_one_kJ_per_mol": {"broken-symmetry singlet (a mixture of spins, with ⟨S²⟩ = 0.48 in ωB97M-V)": {"ωB97M-V": 50.8, "PBE0-D3(BJ)": 50.7, "r²SCAN-D4": 44.1, "ωB97M(2)": 24.7}}, "starts_relaxed": {"by the learned potential": 66, "by DFT, until clearly higher": 3}, "in_PBE0-D3(BJ)": {"bonds_to_the_centre": [{"ligand": "NH2", "count": 1, "distances_Å": {"Ni–N": 1.795}, "bond_order": 0.74, "relaxed_force_constant_N_per_m": 333, "ligand's_intrinsic_charge_e": -0.57}, {"ligand": "dmamp", "count": 1, "binds": "by 2 of its 2 possible donor atoms", "distances_Å": {"Ni–O": 1.792, "Ni–N": 2.095}, "sum_of_those_bonds'_orders": 0.78, "ligand's_intrinsic_charge_e": -0.54}], "angles_degrees": {"N–Ni–N": [105], "N–Ni–O": [88, 167]}, "centre's_charge_e": {"intrinsic": 1.11, "Bader": 1.07}, "centre's_intrinsic_spin_population": 1.59, "dipole_moment_D": 3.71, "highest_filled_level_eV": -6.12, "orbital_gap_eV": 4.99, "zero_point_energy_kJ_per_mol": 592.7, "entropy_at_298_K_J_per_mol_K": 476, "strongest_harmonic_infrared_bands_[cm⁻¹,km/mol]": [[407, 85], [717, 148], [3008, 72], [3018, 68], [3137, 66]], "atoms_Å": "Ni 0.000 0.000 0.000; N 0.408 -1.444 0.985; H 0.678 -1.419 1.957; H 0.444 -2.400 0.670; O -0.276 1.649 -0.646; C -0.472 1.777 -2.020; C -1.514 2.860 -2.281; C 0.840 2.191 -2.688; C -1.040 0.449 -2.563; N -0.455 -0.736 -1.908; C 0.751 -1.211 -2.581; C -1.427 -1.823 -1.846; H -1.148 3.816 -1.904; H -2.442 2.621 -1.758; H -1.729 2.968 -3.348; H 1.114 3.187 -2.339; H 1.655 1.523 -2.411; H 0.757 2.217 -3.777; H -0.946 0.369 -3.654; H -2.104 0.439 -2.322; H 1.493 -0.421 -2.636; H 1.176 -2.042 -2.018; H 0.521 -1.549 -3.600; H -1.741 -2.134 -2.851; H -0.984 -2.679 -1.338; H -2.302 -1.505 -1.282"}}, {"species": "Hdmamp", "name": "1-dimethylamino-2-methyl-2-propanol", "formula": "C6H15NO", "smiles": "CN(C)CC(C)(C)O", "spin": "singlet"}], "notes_on_the_results": {"doubts": ["The reaction energy by ωB97M(2) lies 50 kJ/mol outside the range of ωB97M-V, PBE0-D3(BJ) and r²SCAN-D4. Either side may be wrong, as where one determinant describes a species badly.", "The barrier by ωB97M(2) lies 41 kJ/mol outside the range of ωB97M-V, PBE0-D3(BJ) and r²SCAN-D4. Either side may be wrong, as where one determinant describes a species badly.", "In ωB97M-V the triplet of Ni(dmamp)2 is only 19 kJ/mol higher, which is too little to be sure of its spin.", "In ωB97M-V, the saddle is a mixture of spins (⟨S²⟩ is 0.77, against 0.00 for a pure singlet), and its energy isn't corrected for that.", "The DFT code warned of Ni(dmamp)2 in r²SCAN-D4 (unstable start), so that method's value is less sure."]}, "run_times": ["search over shapes, conformers and spins, with the learned potential OrbMol-v2, 4 runs (4 to 45 atoms): 11 to 785 s each on 4 vCPUs (AMD EPYC).", "PBE0-D3(BJ) relaxations and vibrations, in the DFT code, 2 runs (26 to 45 atoms): 1,055 to 7,834 s each on 16 vCPUs (AMD EPYC).", "single points in four functionals, with PBE0's charges and bond orders, in the DFT code, 4 runs (26 to 45 atoms): 290 to 943 s each on 16 vCPUs (AMD EPYC).", "PBE0-D3(BJ) relaxations and vibrations, in the DFT code (4 atoms): 7 s on 4 vCPUs (AMD EPYC).", "single points in four functionals, with PBE0's charges and bond orders, in the DFT code (4 atoms): 15 s on 4 vCPUs (AMD EPYC).", "PBE0-D3(BJ) relaxations and vibrations, in the DFT code (23 atoms): 56 s on 8 vCPUs (AMD EPYC).", "single points in four functionals, with PBE0's charges and bond orders, in the DFT code (23 atoms): 85 s on 8 vCPUs (AMD EPYC).", "search for the saddle point, with the learned potential OrbMol-v2 (49 atoms): 1,832 s on 4 vCPUs (AMD EPYC).", "PBE0-D3(BJ) saddle search and vibrations, in the DFT code (49 atoms): 3,188 s on 32 vCPUs (AMD EPYC).", "single points in four functionals, with PBE0's charges and bond orders, in the DFT code (49 atoms): 774 s on 32 vCPUs (AMD EPYC).", "ωB97M-V saddle search, relaxations and vibrations, in the DFT code (49 atoms): 208 s on one H100."]}